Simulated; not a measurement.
{"material": "amorphous SiO₂/largely crystalline HfO₂ with an oxide layer of 50% Be and 50% In", "family": "dipole layers between amorphous silica and largely crystalline hafnia", "design": {"dopant": "Be", "codopant": "In", "share": 50}, "added_cations_1e14_per_cm2": {"Be": 3.63, "In": 3.63}, "method": "Learned potentials made this structure. NEP89 quenched the two films, and PET-MAD relaxed them, and then, with every mass set to 25 u, melted the middle of the stack at 5000 K, held it at 3200 K for 4.5 ps, cooled it to 1400 K in 9 ps and then to 100 K, and relaxed it. r²SCAN at 500 eV (PAW, Γ point, dipole correction) then relaxed it for up to 12 steps, towards 0.12 eV/Å. Atoms tagged 0 stayed where the potentials put them, and those tagged 2 moved as one body. The undoped stacks' and crystalline oxides' values were calculated beforehand in the DFT code, with the same PAW files. A threshold shift is the vacuum step of a blank, which is the same stack with a layer of HfO₂, less this stack's.", "check_against_measurements": "This method missed its check: for six elements, differences between mean shifts were 0.32 V off, where 0.25 was allowed and predicting no change gives 0.44. That supports a large change's direction, and not its size. The other quantities are unchecked. No measured shift was compared for Be. No measured shift was compared for In.", "limits": "There is no silicon channel, gate metal or fixed charge, and the layer was put at the interface by hand. The potentials have no explicit long-range electrostatics. PET-MAD's energies favour large dipoles more than r²SCAN's do, so it probably exaggerates differences between layers. The slab's free faces can set its gap. The melt's height is fixed by an assumed volume for each oxide, which the added thickness mostly repeats.", "note": "This is one small glass. Its step scatters from glass to glass by 0.6 to 1.2 V, depending on the layer, so only the mean of many is a prediction. A state's shares are as the DFT code divides it among the atoms, and another division would give other shares.", "zero_of_the_shifts": "The blank only adds HfO₂ to HfO₂, which should shift nothing, yet its vacuum step lies 0.26 ± 0.05 V from that of the stack with no layer, for an unknown cause. So the zero of these shifts is unsure by about that much, and those from the blank were mostly more negative than the measured ones. This layer's mean shift is negative from the blank and positive from the stack with no layer, so the calculation doesn't show which way it moves a threshold.", "threshold_shift_of_all_cells_V": {"mean": -0.078, "standard_error": 0.077, "cells": 125, "mean_from_the_stack_with_no_layer": 0.182}, "r2SCAN": {"vacuum_step_hafnia_less_silica_eV": -2.087, "slab_gap_eV": 3.244, "highest_filled_state_shares": {"Si": 0.02, "O": 0.94, "Hf": 0.02, "Be": 0.02, "In": 0.0}, "lowest_empty_state_shares": {"Si": 0.02, "O": 0.51, "Hf": 0.06, "Be": 0.0, "In": 0.4}, "threshold_shift_V": 0.292, "largest_force_left_eV_per_angstrom": 0.04, "dopants": {"Be": {"effective_coordination_number": 3.33, "oxygen_bond_angstrom": 1.597, "share_of_its_oxygens_on_Si": 0.11, "share_of_its_oxygens_on_Hf": 0.78}, "In": {"effective_coordination_number": 4.32, "oxygen_bond_angstrom": 2.09, "share_of_its_oxygens_on_Si": 0.25, "share_of_its_oxygens_on_Hf": 0.88}}, "Si_O_Si_bridges": 42, "oxygens_on_one_Si": 12, "O_O_bonds": 0}, "structure_from_the_learned_potentials": {"cell_angstrom": [10.5, 10.5, 28.0], "elements": "Si O O Si O O Si O O O O O O O O O O O Si Si O Si O O O O Si Si O O Si O O Si Si O Si O Si Si O O O O Si Si O O O O O O O Si Si O O O Si Si Si O O Si O O O Si O O O Si O O O O Hf O O O O Hf O O O O Hf O O O O O O Hf O Hf O O Hf O O O O Hf Hf Hf Hf Hf O Hf Hf Hf Hf O Hf Hf Hf O Hf O O O O Hf O Hf O O O O O O O O O O Hf O O Hf O Hf O O O O O Be Be In O O O O In Be Be In O In O O", "tags": "001001101000110110010000100110111011001001111000011011011100100101110101111211211112112222121222212212221121211121221122111221112212122211222112111111111111111111", "positions_angstrom": [[9.808, 4.388, 5.913], [6.827, 3.411, 7.707], [0.706, 8.954, 13.66], [0.954, 9.727, 6.36], [6.502, 7.398, 5.364], [4.96, 7.072, 9.79], [2.96, 4.521, 9.129], [2.878, 5.903, 8.269], [8.241, 7.811, 9.638], [0.759, 0.532, 5.374], [5.803, 4.938, 5.916], [9.678, 7.114, 7.368], [8.379, 6.436, 11.676], [3.55, 0.637, 11.899], [9.866, 4.404, 7.527], [2.715, 8.155, 9.104], [10.042, 1.106, 11.85], [4.779, 7.23, 7.201], [6.358, 0.833, 6.348], [8.871, 0.233, 11.099], [8.28, 4.0, 5.518], [10.03, 7.358, 5.805], [0.396, 3.266, 5.42], [7.738, 0.859, 7.247], [6.668, 4.936, 9.886], [0.888, 8.255, 5.679], [6.811, 3.658, 6.11], [9.139, 7.744, 10.96], [1.625, 9.853, 10.635], [4.859, 0.7, 7.064], [10.317, 4.092, 9.015], [2.404, 7.468, 11.653], [8.003, 3.685, 11.641], [3.263, 0.778, 7.499], [5.913, 3.67, 9.065], [3.171, 4.751, 10.74], [3.914, 7.117, 8.544], [10.159, 9.804, 7.382], [6.875, 2.453, 11.639], [6.037, 6.415, 6.559], [4.265, 3.652, 8.525], [5.7, 7.452, 15.428], [6.017, 2.538, 10.225], [1.435, 4.015, 8.961], [3.116, 1.254, 13.387], [0.844, 1.93, 6.225], [7.196, 6.24, 7.718], [6.655, 10.052, 5.367], [10.175, 5.834, 5.238], [1.742, 1.976, 10.728], [9.401, 5.192, 9.808], [2.39, 1.992, 6.788], [0.197, 7.645, 10.467], [2.616, 0.646, 10.574], [7.415, 8.677, 5.761], [8.908, 9.195, 11.662], [9.929, 2.783, 9.89], [3.326, 0.767, 9.123], [9.21, 0.554, 7.894], [8.287, 7.394, 8.136], [0.279, 2.425, 11.238], [6.299, 2.237, 5.503], [8.869, 8.301, 5.117], [1.708, 8.26, 10.386], [10.222, 1.77, 7.425], [0.597, 3.722, 12.154], [7.515, 0.957, 11.561], [8.078, 5.052, 10.765], [7.6, 8.695, 7.404], [9.036, 0.275, 9.479], [2.43, 9.941, 7.028], [1.207, 5.282, 15.589], [6.309, 5.405, 19.266], [2.766, 1.921, 17.506], [3.184, 2.898, 13.283], [6.288, 9.045, 22.872], [2.414, 4.482, 12.558], [2.767, 0.18, 19.211], [2.79, 9.048, 22.874], [10.428, 4.326, 15.765], [3.019, 8.472, 15.473], [5.038, 9.236, 15.06], [4.616, 5.469, 17.315], [4.535, 6.642, 20.869], [9.766, 0.206, 19.265], [9.792, 8.019, 18.511], [4.533, 2.644, 22.446], [9.786, 6.606, 22.83], [1.037, 9.367, 21.06], [2.787, 3.793, 22.883], [9.918, 1.922, 17.317], [6.284, 1.351, 22.816], [3.977, 5.802, 13.256], [2.787, 10.482, 21.34], [1.029, 1.396, 20.861], [6.289, 10.482, 21.343], [4.533, 1.392, 20.86], [6.386, 1.81, 17.151], [9.788, 10.486, 21.346], [9.788, 9.05, 22.878], [9.877, 5.47, 19.167], [4.538, 9.365, 21.054], [8.037, 1.395, 20.864], [4.538, 7.898, 22.45], [9.711, 4.015, 17.607], [7.965, 1.13, 18.508], [1.034, 2.644, 22.45], [1.016, 6.84, 18.769], [6.282, 3.793, 22.873], [7.998, 6.776, 18.724], [6.363, 3.985, 17.62], [2.224, 7.886, 13.732], [8.04, 7.898, 22.451], [6.813, 10.353, 14.987], [6.285, 5.233, 21.349], [2.786, 5.234, 21.356], [4.662, 6.848, 18.78], [8.605, 10.191, 17.098], [1.038, 7.9, 22.455], [9.785, 1.354, 22.821], [1.664, 0.836, 13.882], [2.724, 5.418, 19.218], [6.304, 0.27, 19.249], [9.787, 5.236, 21.357], [8.04, 6.644, 20.868], [1.077, 1.421, 18.642], [6.342, 7.848, 18.519], [4.707, 3.155, 18.526], [8.038, 4.118, 21.063], [8.041, 9.367, 21.058], [4.265, 8.575, 13.227], [2.787, 6.605, 22.827], [1.047, 3.484, 18.437], [2.783, 1.351, 22.811], [1.036, 4.12, 21.068], [6.29, 6.603, 22.821], [4.599, 1.091, 18.447], [0.69, 10.236, 17.289], [4.532, 4.116, 21.058], [8.035, 2.647, 22.45], [9.784, 3.795, 22.883], [2.984, 3.957, 17.767], [2.818, 7.871, 18.55], [1.033, 6.647, 20.873], [2.645, 4.517, 15.842], [1.064, 6.314, 16.861], [4.264, 0.749, 14.445], [0.41, 10.445, 14.001], [8.278, 10.277, 15.489], [4.859, 5.62, 15.145], [8.049, 3.152, 18.507], [1.427, 5.949, 14.102], [9.662, 0.267, 14.951], [4.538, 10.138, 17.001], [4.527, 7.167, 11.724], [9.805, 9.561, 18.074], [10.043, 0.592, 16.41], [6.001, 1.872, 14.892], [5.889, 3.886, 15.636], [2.596, 9.468, 17.22], [6.077, 2.606, 12.997], [8.026, 5.387, 17.275]]}, "structure_after_r2SCAN": {"cell_angstrom": [10.5, 10.5, 28.0], "elements": "Si O O Si O O Si O O O O O O O O O O O Si Si O Si O O O O Si Si O O Si O O Si Si O Si O Si Si O O O O Si Si O O O O O O O Si Si O O O Si Si Si O O Si O O O Si O O O Si O O O O Hf O O O O Hf O O O O Hf O O O O O O Hf O Hf O O Hf O O O O Hf Hf Hf Hf Hf O Hf Hf Hf Hf O Hf Hf Hf O Hf O O O O Hf O Hf O O O O O O O O O O Hf O O Hf O Hf O O O O O Be Be In O O O O In Be Be In O In O O", "tags": "001001101000110110010000100110111011001001111000011011011100100101110101111211211112112222121222212212221121211121221122111221112212122211222112111111111111111111", "positions_angstrom": [[9.808, 4.388, 5.913], [6.827, 3.411, 7.707], [0.808, 8.656, 13.623], [0.954, 9.727, 6.36], [6.502, 7.398, 5.364], [5.01, 7.018, 9.721], [2.965, 4.512, 9.103], [2.878, 5.903, 8.269], [8.269, 7.777, 9.647], [0.759, 0.532, 5.374], [5.803, 4.938, 5.916], [9.678, 7.114, 7.368], [8.403, 6.377, 11.672], [3.639, 0.454, 11.809], [9.866, 4.404, 7.527], [2.74, 8.165, 9.081], [10.079, 1.042, 11.827], [4.779, 7.23, 7.201], [6.358, 0.833, 6.348], [8.91, 0.17, 11.085], [8.28, 4.0, 5.518], [10.03, 7.358, 5.805], [0.396, 3.266, 5.42], [7.738, 0.859, 7.247], [6.662, 4.903, 9.913], [0.888, 8.255, 5.679], [6.811, 3.658, 6.11], [9.178, 7.681, 10.959], [1.596, 9.818, 10.601], [4.859, 0.7, 7.064], [10.335, 4.045, 8.999], [2.495, 7.412, 11.574], [8.015, 3.608, 11.608], [3.263, 0.778, 7.499], [5.909, 3.655, 9.052], [3.21, 4.707, 10.71], [3.914, 7.117, 8.544], [10.159, 9.804, 7.382], [6.891, 2.375, 11.562], [6.037, 6.415, 6.559], [4.265, 3.652, 8.525], [5.99, 7.212, 15.205], [6.038, 2.476, 10.158], [1.452, 3.98, 8.946], [3.245, 1.014, 13.322], [0.844, 1.93, 6.225], [7.196, 6.24, 7.718], [6.655, 10.052, 5.367], [10.175, 5.834, 5.238], [1.81, 1.931, 10.789], [9.418, 5.125, 9.817], [2.39, 1.992, 6.788], [0.234, 7.576, 10.46], [2.634, 0.572, 10.551], [7.415, 8.677, 5.761], [8.959, 9.137, 11.661], [9.983, 2.721, 9.872], [3.326, 0.757, 9.11], [9.21, 0.554, 7.894], [8.287, 7.394, 8.136], [0.312, 2.363, 11.23], [6.299, 2.237, 5.503], [8.869, 8.301, 5.117], [1.736, 8.223, 10.368], [10.222, 1.77, 7.425], [0.619, 3.648, 12.158], [7.543, 0.886, 11.523], [8.094, 4.994, 10.761], [7.6, 8.695, 7.404], [9.05, 0.232, 9.471], [2.43, 9.941, 7.028], [1.324, 4.961, 15.398], [6.485, 5.132, 19.042], [2.955, 1.643, 17.303], [3.25, 2.652, 13.236], [6.484, 8.761, 22.648], [2.503, 4.244, 12.512], [2.95, -0.1, 18.995], [2.986, 8.763, 22.649], [10.542, 4.005, 15.525], [3.235, 8.14, 15.377], [5.242, 8.974, 14.901], [4.779, 5.211, 17.068], [4.731, 6.358, 20.645], [9.959, -0.083, 19.051], [9.977, 7.75, 18.294], [4.729, 2.36, 22.221], [9.982, 6.322, 22.606], [1.232, 9.082, 20.836], [2.982, 3.509, 22.659], [10.083, 1.655, 17.123], [6.48, 1.067, 22.592], [4.082, 5.589, 13.157], [2.983, 10.198, 21.116], [1.225, 1.112, 20.636], [6.484, 10.198, 21.119], [4.728, 1.107, 20.636], [6.573, 1.546, 16.956], [9.984, 10.202, 21.122], [9.984, 8.765, 22.654], [10.055, 5.194, 18.965], [4.734, 9.08, 20.83], [8.233, 1.111, 20.64], [4.734, 7.614, 22.226], [9.886, 3.759, 17.392], [8.166, 0.864, 18.304], [1.23, 2.36, 22.226], [1.195, 6.576, 18.568], [6.477, 3.509, 22.649], [8.181, 6.518, 18.505], [6.556, 3.722, 17.42], [2.362, 7.639, 13.651], [8.235, 7.614, 22.227], [6.99, 10.113, 14.788], [6.481, 4.949, 21.125], [2.981, 4.949, 21.132], [4.832, 6.564, 18.557], [8.785, 9.912, 16.898], [1.233, 7.616, 22.231], [9.981, 1.07, 22.597], [1.819, 0.522, 13.824], [2.927, 5.13, 18.999], [6.504, 0.001, 19.038], [9.983, 4.952, 21.132], [8.236, 6.36, 20.644], [1.26, 1.158, 18.419], [6.512, 7.562, 18.308], [4.889, 2.896, 18.303], [8.233, 3.834, 20.839], [8.237, 9.083, 20.834], [4.4, 8.374, 13.128], [2.983, 6.321, 22.602], [1.226, 3.205, 18.22], [2.978, 1.067, 22.587], [1.232, 3.836, 20.844], [6.486, 6.318, 22.597], [4.806, 0.831, 18.241], [0.86, 9.975, 17.063], [4.728, 3.831, 20.834], [8.231, 2.363, 22.226], [9.98, 3.511, 22.658], [3.16, 3.683, 17.535], [2.981, 7.59, 18.353], [1.229, 6.363, 20.648], [2.754, 4.194, 15.632], [1.18, 5.95, 16.698], [4.415, 0.506, 14.347], [0.556, 10.16, 13.901], [8.439, 10.022, 15.297], [5.151, 5.392, 14.924], [8.238, 2.886, 18.302], [1.546, 5.699, 13.953], [9.797, 0.044, 14.763], [4.748, 9.852, 16.838], [4.608, 6.959, 11.639], [9.992, 9.288, 17.85], [10.2, 0.33, 16.216], [6.172, 1.615, 14.717], [6.127, 3.645, 15.452], [2.785, 9.224, 17.045], [6.053, 2.501, 12.898], [8.216, 5.13, 17.067]]}, "run_times": ["melt and quench of 2 cells with the learned potential PET-MAD, 64 runs (162 atoms): 2,107 to 5,176 s each on 4 vCPUs (AMD EPYC, Intel Xeon).", "r²SCAN relaxation, 128 runs (162 atoms): 114 to 849 s each on 16 vCPUs (AMD EPYC, Intel Xeon).", "HSE06 single point, 4 runs (162 atoms): 663 to 802 s each on 16 vCPUs (Intel Xeon)."]}